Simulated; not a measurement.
{"series": "A metal's adatom takes a ligand from the terrace and desorbs (the metal and its face: Ru on Ru(10-10); the element that it takes: F; its other ligands, which are O atoms: 2; the atoms of that element on the cell's terrace: 9)", "what_changes": "the atoms of that element that it already has", "about": "These values are gathered from the members' own records, and the series may have further members that aren't given here. A pair of members is compared in the methods that have both. The methods disagree on it if two put it in opposite orders, each by more than any stated margin, and it's otherwise too close to tell if one is within that margin. Signs are counted likewise. A percentage is null where the mean size is within the margin. Agreement between methods doesn't show that they're right.", "quantities": [{"quantity": "the reaction energy of the ligand's uptake, to the lowest adsorbed product found, in eV", "methods_and_checks": ["Plane-wave PAW DFT on slabs in the DFT code, with no zero-point terms. A learned potential proposed the structures, r²SCAN+rVV10 converged them, and any other method is a single point on those. This sort of step hasn't been checked against measurements. In a related check of 14 measured bonds of H, O, Cl and I atoms to metals, r²SCAN+rVV10 overbound by a mean 12% (28% in the four with a halogen), where RPBE erred by 5%. RPBE has no dispersion term, so can put a state that dispersion binds, as it does a large adsorbed molecule, far too high. The methods' agreement is therefore also counted without it."], "members": [{"member": "0", "note": "Its own record lists a doubt.", "r²SCAN+rVV10": -0.28, "rev-vdW-DF2": -0.4, "RPBE": -0.69}, {"member": "1", "note": "Its own record lists a doubt.", "r²SCAN+rVV10": -0.66, "rev-vdW-DF2": -0.44}]}, {"quantity": "the desorption energy of the lowest adsorbed product found, in eV", "methods_and_checks": ["Plane-wave PAW DFT on slabs in the DFT code, with no zero-point terms. A learned potential proposed the structures, r²SCAN+rVV10 converged them, and any other method is a single point on those. This sort of step hasn't been checked against measurements. In a related check of 14 measured bonds of H, O, Cl and I atoms to metals, r²SCAN+rVV10 overbound by a mean 12% (28% in the four with a halogen), where RPBE erred by 5%. RPBE has no dispersion term, so can put a state that dispersion binds, as it does a large adsorbed molecule, far too high. The methods' agreement is therefore also counted without it."], "members": [{"member": "0", "note": "Its own record lists a doubt.", "r²SCAN+rVV10": 4.95, "rev-vdW-DF2": 4.43, "RPBE": 2.66}, {"member": "1", "note": "Its own record lists a doubt.", "r²SCAN+rVV10": 5.39, "rev-vdW-DF2": 4.48, "RPBE": 2.19}], "agreement": {"margin": 0.03, "all methods but RPBE": {"on_each_member's_sign": {"agree": 2, "disagree": 0}, "on_each_pair's_order": {"agree": 1, "disagree": 0}}, "all methods": {"on_each_member's_sign": {"agree": 2, "disagree": 0}, "on_each_pair's_order": {"agree": 0, "disagree": 1}}, "rev-vdW-DF2 against r²SCAN+rVV10": {"on_each_member's_sign": {"agree": 2, "disagree": 0}, "on_each_pair's_order": {"agree": 1, "disagree": 0}, "mean_difference": -0.715, "mean_absolute_difference_as_percent_of_the_mean_size": 13.8, "mean_absolute_difference_in_changes_between_members_as_percent_of_their_mean_size": 88.6}, "RPBE against r²SCAN+rVV10": {"on_each_member's_sign": {"agree": 2, "disagree": 0}, "on_each_pair's_order": {"agree": 0, "disagree": 1}, "mean_difference": -2.75, "mean_absolute_difference_as_percent_of_the_mean_size": 53.1, "mean_absolute_difference_in_changes_between_members_as_percent_of_their_mean_size": 206.8}}}, {"quantity": "the reaction energy, to the product in the gas, in eV", "methods_and_checks": ["Plane-wave PAW DFT on slabs in the DFT code, with no zero-point terms. A learned potential proposed the structures, r²SCAN+rVV10 converged them, and any other method is a single point on those. This sort of step hasn't been checked against measurements. In a related check of 14 measured bonds of H, O, Cl and I atoms to metals, r²SCAN+rVV10 overbound by a mean 12% (28% in the four with a halogen), where RPBE erred by 5%. RPBE has no dispersion term, so can put a state that dispersion binds, as it does a large adsorbed molecule, far too high. The methods' agreement is therefore also counted without it."], "members": [{"member": "0", "note": "Its own record lists a doubt.", "r²SCAN+rVV10": 4.67, "rev-vdW-DF2": 4.03, "RPBE": 1.97}, {"member": "1", "note": "Its own record lists a doubt.", "r²SCAN+rVV10": 4.72, "rev-vdW-DF2": 4.04, "RPBE": 1.93}], "agreement": {"margin": 0.03, "all methods but RPBE": {"on_each_member's_sign": {"agree": 2, "disagree": 0}, "on_each_pair's_order": {"agree": 0, "disagree": 0, "too_close_to_tell": 1}}, "all methods": {"on_each_member's_sign": {"agree": 2, "disagree": 0}, "on_each_pair's_order": {"agree": 0, "disagree": 1}}, "rev-vdW-DF2 against r²SCAN+rVV10": {"on_each_member's_sign": {"agree": 2, "disagree": 0}, "on_each_pair's_order": {"agree": 0, "disagree": 0, "too_close_to_tell": 1}, "mean_difference": -0.66, "mean_absolute_difference_as_percent_of_the_mean_size": 14.1, "mean_absolute_difference_in_changes_between_members_as_percent_of_their_mean_size": 80.0}, "RPBE against r²SCAN+rVV10": {"on_each_member's_sign": {"agree": 2, "disagree": 0}, "on_each_pair's_order": {"agree": 0, "disagree": 1}, "mean_difference": -2.75, "mean_absolute_difference_as_percent_of_the_mean_size": 58.5, "mean_absolute_difference_in_changes_between_members_as_percent_of_their_mean_size": 180.0}}}]}